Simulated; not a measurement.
{"material": "Mo₀.₇₅W₀.₂₅Se₂ on MoSTe", "family": "stacked monolayers of transition-metal dichalcogenides", "design": {"first": "MoSTe", "second": "Mo0.75W0.25Se2"}, "what": "The band offsets of one monolayer on another. The barrier for an electron is the second sheet's conduction edge less the first's, and for a hole the first's valence edge less the second's. Where a sheet's two faces are of different elements, the one named last faces the other sheet. A polar sheet's free structure may be given either way up. No sheet's stability was tested. Structures are Cartesian, in Å.", "method": "Each free sheet is relaxed in r²SCAN+rVV10 within its structure type, after a rough relaxation in PBEsol. Its band edges against the vacuum are HSE06's, with r²SCAN's shift by spin–orbit coupling. A slightly strained common cell, relaxed in r²SCAN+rVV10, adds the dipole that joining makes. It stands for a twisted or incommensurate stack, on which the spacing and binding depend. The sheets' mixing of states and screening of each other are left out, as are excitons, and an alloy is one ordered cell. All is in VASP, without spin polarisation.", "check_against_measurements": {"summary": "Five measured barriers for electrons, all between dichalcogenides of Mo, W or Pt, were missed by 0.07 eV on average, and the difference between two that share a sheet by 0.13 eV, against 0.29 for predicting no change. Three are differences of excitons' energies that neglect their binding, so are probably too small (Baranowski 2017, Catanzaro 2023, Zhao 2024), one is converted from a valence offset (Li 2021, with Goryca 2019's gaps), and the only one from tunnelling spectra was missed by 0.26 eV (Zhang 2025). No polar sheet, no sheet of Zr, Hf or Pd, and no gap or binding energy was checked.", "properties": {"barrier for electrons": {"bar": "missed, with only five measured junctions and four independent changes, where it asks for six of each (their error in a change was 0.13 eV, against 0.29 for predicting none)", "least_change_taken_as_resolved": "0.3 eV"}}, "failed": {"barrier for holes": "an error in a change of 1.12 eV, against a bar of 0.35 and 1.07 for predicting no change, mostly through three doubtful measurements among nine"}}, "first": {"name": "MoSTe", "formula": "MoTeS", "structure_type": "trigonal prisms, like MoS₂", "edges_against_the_facing_vacuum_eV": {"r2SCAN": {"valence": -4.525, "conduction": -3.407}, "HSE06": {"valence": -4.752, "conduction": -3.243}, "HSE06_with_spin_orbit_shift": {"valence": -4.738, "conduction": -3.248}}, "edges_in_this_cell's_zone": ["0.06 Å⁻¹ from Γ", "K"], "gap_eV": 1.49, "least_direct_gap_eV": 1.747, "vacuum_rise_from_far_to_facing_side_eV": -1.564, "before_relaxing": {"symbols": ["S", "Mo", "Te"], "cell": [[3.1571, 0.0, 0.0], [-1.57855, 2.734129, 0.0], [0.0, 0.0, 17.622371]], "positions": [[-0.0, 1.822753, 7.0], [0.0, 0.0, 8.576602], [-0.0, 1.822753, 10.622371]]}, "relaxed": {"symbols": ["S", "Mo", "Te"], "cell": [[3.353592, 0.0, 0.0], [-1.676796, 2.904296, 0.0], [0.0, 0.0, 17.358721]], "positions": [[-0.0, 1.936197, 7.0], [-0.0, 0.0, 8.468787], [-0.0, 1.936197, 10.358721]]}}, "second": {"name": "Mo0.75W0.25Se2", "formula": "Mo3WSe8", "structure_type": "trigonal prisms, with the metals ordered in a 2×2 cell", "edges_against_the_facing_vacuum_eV": {"r2SCAN": {"valence": -5.492, "conduction": -3.923}, "HSE06": {"valence": -5.688, "conduction": -3.773}, "HSE06_with_spin_orbit_shift": {"valence": -5.556, "conduction": -3.78}}, "edges_in_this_cell's_zone": ["K", "K"], "gap_eV": 1.776, "least_direct_gap_eV": 1.776, "vacuum_rise_from_far_to_facing_side_eV": -0.0, "before_relaxing": {"symbols": ["Se", "Mo", "Se", "Se", "Mo", "Se", "Se", "Mo", "Se", "Se", "W", "Se"], "cell": [[6.7072, 0.0, 0.0], [-3.3536, 5.808606, 0.0], [0.0, 0.0, 17.349461]], "positions": [[-0.0, 1.936202, 7.0], [0.0, 0.0, 8.674731], [-0.0, 1.936202, 10.349461], [-1.6768, 4.840505, 7.0], [-1.6768, 2.904303, 8.674731], [-1.6768, 4.840505, 10.349461], [3.3536, 1.936202, 7.0], [3.3536, 0.0, 8.674731], [3.3536, 1.936202, 10.349461], [1.6768, 4.840505, 7.0], [1.6768, 2.904303, 8.674731], [1.6768, 4.840505, 10.349461]]}, "relaxed": {"symbols": ["Se", "Mo", "Se", "Se", "Mo", "Se", "Se", "Mo", "Se", "Se", "W", "Se"], "cell": [[6.615529, 0.0, 0.0], [-3.307764, 5.729216, 0.0], [0.0, 0.0, 17.323961]], "positions": [[0.001049, 1.910344, 7.00189], [-3.303195, 5.726578, 8.661981], [0.001049, 1.910344, 10.322072], [-1.653882, 4.774347, 7.0], [-1.653882, 2.869885, 8.661981], [-1.653882, 4.774347, 10.323961], [3.306716, 1.910344, 7.00189], [-0.00457, 5.726578, 8.661981], [3.306716, 1.910344, 10.322072], [1.653882, 4.773136, 7.00189], [1.653882, 2.864608, 8.661981], [1.653882, 4.773136, 10.322072]]}}, "alignment": "type II, with electrons in Mo₀.₇₅W₀.₂₅Se₂ and holes in MoSTe, 1.09 eV apart", "barriers_from_first_into_second_eV": {"electron": -0.404, "hole": 0.691}, "stack": {"principal_strains": [[-0.0258, -0.0258], [0.028, 0.028]], "spacing_A": 3.741, "rigid_binding_meV_per_A2": 18.04, "rise_of_second_sheet_by_the_dipole_eV": 0.128, "before_relaxing": {"symbols": ["S", "Mo", "Te", "S", "Mo", "Te", "S", "Mo", "Te", "S", "Mo", "Te", "S", "Mo", "Te", "S", "Mo", "Te", "S", "Mo", "Te", "S", "Mo", "Te", "S", "Mo", "Te", "S", "Mo", "Te", "S", "Mo", "Te", "S", "Mo", "Te", "S", "Mo", "Te", "Se", "Mo", "Se", "Se", "Mo", "Se", "Se", "Mo", "Se", "Se", "W", "Se", "Se", "Mo", "Se", "Se", "Mo", "Se", "Se", "Mo", "Se", "Se", "W", "Se", "Se", "Mo", "Se", "Se", "Mo", "Se", "Se", "Mo", "Se", "Se", "W", "Se"], "cell": [[11.779245, 0.0, 0.0], [-5.889623, 10.201125, 0.0], [0.0, 0.0, 24.111682]], "positions": [[-1.359144, 8.108587, 7.0], [-2.718287, 9.416423, 8.468787], [-1.359144, 8.108587, 10.358721], [1.812191, 7.323885, 7.0], [0.453048, 8.631721, 8.468787], [1.812191, 7.323885, 10.358721], [4.983526, 6.539183, 7.0], [3.624383, 7.847019, 8.468787], [4.983526, 6.539183, 10.358721], [8.154861, 5.754481, 7.0], [6.795718, 7.062317, 8.468787], [8.154861, 5.754481, 10.358721], [-0.453048, 4.969779, 7.0], [-1.812192, 6.277615, 8.468787], [-0.453048, 4.969779, 10.358721], [2.718287, 4.185077, 7.0], [1.359144, 5.492913, 8.468787], [2.718287, 4.185077, 10.358721], [5.889622, 3.400375, 7.0], [4.530479, 4.708211, 8.468787], [5.889622, 3.400375, 10.358721], [9.060957, 2.615673, 7.0], [7.701814, 3.92351, 8.468787], [9.060957, 2.615673, 10.358721], [0.453048, 1.830971, 7.0], [-0.906096, 3.138808, 8.468787], [0.453048, 1.830971, 10.358721], [3.624383, 1.046269, 7.0], [2.265239, 2.354106, 8.468787], [3.624383, 1.046269, 10.358721], [6.795718, 0.261568, 7.0], [5.436575, 1.569404, 8.468787], [6.795718, 0.261568, 10.358721], [4.077431, 9.67799, 7.0], [8.60791, 0.784702, 8.468787], [4.077431, 9.67799, 10.358721], [-4.530479, 8.893289, 7.0], [0.0, 0.0, 8.468787], [-4.530479, 8.893289, 10.358721], [5.216774, 1.870188, 17.109792], [0.307288, 6.975447, 15.449701], [5.216774, 1.870188, 13.78961], [-0.671604, 8.670937, 17.111682], [0.307287, 10.366427, 15.449701], [-0.671604, 8.670937, 13.787721], [2.27383, 3.569297, 17.109792], [-2.629386, 8.670937, 15.449701], [2.27383, 3.569297, 13.78961], [2.27383, 0.171077, 17.109792], [3.254812, 1.870187, 15.449701], [2.27383, 0.171077, 13.78961], [-0.672849, 5.270563, 17.109792], [0.307288, 0.174697, 15.449701], [-0.672849, 5.270563, 13.78961], [-0.671604, 1.870187, 17.111682], [0.307288, 3.565677, 15.449701], [-0.671604, 1.870187, 13.787721], [-3.615793, 6.969672, 17.109792], [9.149859, 1.870187, 15.449701], [-3.615793, 6.969672, 13.78961], [8.163453, 3.571452, 17.109792], [-2.634811, 5.270562, 15.449701], [8.163453, 3.571452, 13.78961], [5.216774, 8.670938, 17.109792], [6.196911, 3.575072, 15.449701], [5.216774, 8.670938, 13.78961], [5.218019, 5.270562, 17.111682], [6.19691, 6.966052, 15.449701], [5.218019, 5.270562, 13.787721], [2.27383, 10.370047, 17.109792], [3.260236, 5.270562, 15.449701], [2.27383, 10.370047, 13.78961], [2.27383, 6.971827, 17.109792], [3.254812, 8.670937, 15.449701], [2.27383, 6.971827, 13.78961]]}, "relaxed": {"symbols": ["S", "Mo", "Te", "S", "Mo", "Te", "S", "Mo", "Te", "S", "Mo", "Te", "S", "Mo", "Te", "S", "Mo", "Te", "S", "Mo", "Te", "S", "Mo", "Te", "S", "Mo", "Te", "S", "Mo", "Te", "S", "Mo", "Te", "S", "Mo", "Te", "S", "Mo", "Te", "Se", "Mo", "Se", "Se", "Mo", "Se", "Se", "Mo", "Se", "Se", "W", "Se", "Se", "Mo", "Se", "Se", "Mo", "Se", "Se", "Mo", "Se", "Se", "W", "Se", "Se", "Mo", "Se", "Se", "Mo", "Se", "Se", "Mo", "Se", "Se", "W", "Se"], "cell": [[11.779245, 0.0, 0.0], [-5.889623, 10.201125, 0.0], [0.0, 0.0, 24.430333]], "positions": [[-1.359548, 8.108731, 7.000892], [-2.719133, 9.41661, 8.498307], [-1.361298, 8.106074, 10.424123], [1.812331, 7.324148, 7.000736], [0.451581, 8.632231, 8.496767], [1.80889, 7.325494, 10.421593], [4.98279, 6.539607, 7.001116], [3.624361, 7.847822, 8.497554], [4.98295, 6.540916, 10.426768], [8.155647, 5.754663, 7.00117], [6.796002, 7.062284, 8.498143], [8.155422, 5.751247, 10.426788], [-0.453129, 4.969454, 7.000633], [-1.812661, 6.276694, 8.496329], [-0.451321, 4.968103, 10.42021], [2.717925, 4.185753, 7.000952], [1.359622, 5.493294, 8.495154], [2.720484, 4.188225, 10.423281], [5.889769, 3.400391, 7.0], [4.531496, 4.709074, 8.4974], [5.890609, 3.401041, 10.42993], [9.061613, 2.616098, 7.001355], [7.702235, 3.922776, 8.498055], [9.062259, 2.613603, 10.427775], [0.45351, 1.831766, 7.000156], [-0.905482, 3.137421, 8.496963], [0.456141, 1.831448, 10.425638], [3.624673, 1.045331, 7.001329], [2.266024, 2.354534, 8.49721], [3.625016, 1.047449, 10.428368], [6.795373, 0.26074, 7.001442], [5.43641, 1.56984, 8.498399], [6.79304, 0.261729, 10.428626], [4.076464, 9.677679, 7.000307], [8.607445, 0.784167, 8.4982], [4.075958, 9.678944, 10.427699], [-4.529727, 8.892486, 7.000177], [0.000162, -0.000285, 8.498013], [-4.530609, 8.892524, 10.427754], [5.213927, 1.869997, 17.427112], [0.307035, 6.977482, 15.798845], [5.215096, 1.869406, 14.164289], [-0.671621, 8.670853, 17.430333], [6.197051, 0.164339, 15.798202], [-0.66792, 8.67357, 14.166108], [2.275305, 3.566709, 17.427504], [-2.627416, 8.671319, 15.797239], [2.2739, 3.563811, 14.17024], [2.274859, 0.173569, 17.42734], [3.255415, 1.869275, 15.797053], [2.275158, 0.174016, 14.166342], [-0.676073, 5.270708, 17.428082], [0.306268, 0.17613, 15.796722], [-0.677386, 5.272561, 14.173355], [-0.671368, 1.870254, 17.429966], [0.305619, 3.563756, 15.798504], [-0.675114, 1.870821, 14.164869], [-3.614545, 6.967481, 17.427334], [9.151197, 1.870842, 15.797677], [-3.614383, 6.969126, 14.167475], [8.164752, 3.574028, 17.427447], [-2.636162, 5.271408, 15.798822], [8.162502, 3.575358, 14.165555], [5.214103, 8.671153, 17.427328], [6.195555, 3.576137, 15.797934], [5.214803, 8.669823, 14.166112], [5.21738, 5.270763, 17.430297], [6.195811, 6.964414, 15.796836], [5.217788, 5.267223, 14.163706], [8.164751, 0.166364, 17.427435], [3.262185, 5.269448, 15.798518], [8.165808, 0.167743, 14.166097], [2.275377, 6.974346, 17.427592], [3.256004, 8.671485, 15.79713], [2.277826, 6.97204, 14.171834]]}}, "run_times": ["r²SCAN+rVV10 relaxation of a free sheet in VASP, on 10×10 k-points (3 atoms): 472 s on 16 vCPUs (Intel Xeon).", "r²SCAN and HSE06 bands of a free sheet in VASP, on 18×18 k-points (3 atoms): 262 s on 16 vCPUs (Intel Xeon).", "r²SCAN bands of a free sheet with spin–orbit coupling in VASP, on 36×36 k-points (3 atoms): 470 s on 16 vCPUs (Intel Xeon).", "r²SCAN+rVV10 relaxation of a free sheet in VASP, on 5×5 k-points (12 atoms): 1,054 s on 16 vCPUs (AMD EPYC).", "r²SCAN and HSE06 bands of a free sheet in VASP, on 6×6 k-points (12 atoms): 244 s on 60 vCPUs (AMD EPYC).", "r²SCAN bands of a free sheet with spin–orbit coupling in VASP, on 6×6 k-points (12 atoms): 216 s on 60 vCPUs (AMD EPYC).", "r²SCAN+rVV10 search for the stack's spacing in VASP, on 2×2 k-points (75 atoms): 3,104 s on 60 vCPUs (AMD EPYC).", "r²SCAN+rVV10 relaxation of the stack in VASP, on 2×2 k-points (75 atoms): 1,410 s on 60 vCPUs (AMD EPYC).", "r²SCAN+rVV10 energy and dipole of the stack in VASP, on 2×2 k-points (75 atoms): 748 s on 60 vCPUs (AMD EPYC).", "r²SCAN+rVV10 energy and dipole of the stack's lower sheet in VASP, on 2×2 k-points (39 atoms): 479 s on 60 vCPUs (AMD EPYC).", "r²SCAN+rVV10 energy and dipole of the stack's upper sheet in VASP, on 2×2 k-points (36 atoms): 414 s on 60 vCPUs (AMD EPYC)."]}